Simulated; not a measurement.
{"formula": "VFeRhIr", "space_group": "I-4m2", "property": "magnetocrystalline anisotropy and orbital moments", "method": {"name": "r²SCAN with spin–orbit coupling, in the projected form, by second variation, summed by tetrahedra", "program": "dft", "known_error": "On 20 ferromagnetic metals in our tests, given their measured structures and orders, it had the measured easy direction for 16 and the anisotropy constant within a factor of two for 10, but another order can reverse its sign. r²SCAN has no unique form for spins that can tilt. On 60 random magnets with small cells, in the DFT code but with smearing, older PAW data and coarser k-meshes, the spin–orbit part in its multicollinear form, which we trust less, differed from the projected form's by a median of 21%, and had the other sign for 6. In the projected form, second variation came within 10% of self-consistent runs for 56 of the 58 of those that had both."}, "notes": ["In the calculated order, spins are opposed in all of the Fe–V pairs at 2.75 Å and in none at 3.54 Å. The real crystal's pattern can be another.", "With so heavy an element, second variation can be a third off a self-consistent result.", "The anisotropy is for 0 K, and includes the dipolar energy. We haven't tested the orbital moments against measurements.", "The remaining notes are on the crystal's structure and ground state.", "r²SCAN puts the magnetic metals Cr, Fe and Co too low in energy beside many of their compounds, so one that has been made can seem unstable, most of all where that element is among its competing phases.", "r²SCAN can give a metal moments that are too large, or that the real one lacks, and can choose the wrong order."], "structure": {"cell": {"a": 3.886, "c": 7.083}, "sites": [["V", "2a", 0, 0, 0], ["Fe", "2b", 0, 0, 0.5], ["Rh", "2c", 0, 0.5, 0.25], ["Ir", "2d", 0, 0.5, 0.75]], "relaxed_in": "r²SCAN", "starting_structure": "a calculated one from the Alexandria database"}, "values": {"anisotropy_constant_MJ_per_m3": -2.2, "anisotropy_energy_meV_per_magnetic_atom": -0.37, "easy_plane_at_right_angles_to": "c", "direction_is_clear_of_the_k_point_error": true, "orbital_moments_μB": {"spins along c": {"V": 0.007, "Fe": 0.064}, "spins along [110]": {"V": -0.005, "Fe": 0.06}}}, "ground_state": {"method": "r²SCAN", "program": "dft", "energy_above_hull_meV_per_atom": 47, "magnetic_order": "antiferromagnetic"}, "notes_on_the_results": {"notes": ["Spin–orbit coupling is added to the collinear state by second variation. In r²SCAN the spin moments within atomic spheres are V ±0.96, Fe ±3.13 μB. The magnetic atoms are taken to be those of V and Fe.", "The spins lie in the plane at right angles to c. Along c they cost 0.367 meV per magnetic atom more, so K = −2.20 MJ/m³, to within about 0.12 from the k-points and how they are summed.", "In meV per magnetic atom, the energy along [110] less that along c is made of −0.380 from spin–orbit coupling in second variation with smearing, +0.001 from removing the smearing and +0.013 from the dipolar fields between the atoms (without a sample's shape). Half the change in each element's spin–orbit energy is V +0.004, Fe +0.018, Rh −0.081, Ir −0.261. That splits what two elements cause together equally between them, and would add up to the first part if second order were exact.", "Orbital moments are means over a site's atoms, projected on orthogonalised (Löwdin) atomic orbitals, in second variation, and positive where parallel to the atom's spin.", "The dipolar part is summed over the spin density of the run without spin–orbit coupling. It leaves out each atom's field on itself, taking an atom to be all the points that lie nearest to it.", "In its projected form, r²SCAN sees the spin density only along the direction that is being tested, so a tilt of the spins away from that direction has no exchange field.", "The finest k-mesh has 11,664 points. The directions' energies are summed on it by tetrahedra, which have no smearing but converge more slowly with the k-mesh. The density, the spin and orbital moments and the elements' shares have a Gaussian smearing of 0.1 eV. The PAW data and the cutoff, of 627 eV, are the defaults of the DFT code."]}, "run_times": {"this_property": ["r²SCAN single point (8 atoms, 432 k-points, spin-polarised): 50 s on 4 vCPUs (Intel Xeon).", "NumPy and SciPy, dipolar sum over the spin density: 6 s on 4 vCPUs (Intel Xeon).", "r²SCAN single point with force-theorem magnetic anisotropy, continued from the converged state, 2 runs (8 atoms, 432 k-points, spin-polarised): 13 min (3,456-point k-mesh for the non-self-consistent bands) and 34 min (11,664-point k-mesh for the non-self-consistent bands) on 4 vCPUs (Intel Xeon).", "Together these used 3.2 vCPU-hours."]}}